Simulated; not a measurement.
{"formula": "Sr3Ce2HfP6", "space_group": "C2/m", "property": "orbital make-up of the electronic states", "method": {"name": "r²SCAN+rVV10, with Löwdin's projections of the states", "program": "our DFT code", "known_error": "In our tests on 61 crystals, our DFT code and VASP agreed within 0.05 eV on a centre and 1 point on a share nine times in ten, but another choice of orbitals often changes a share by 10 to 60% of itself, and typically moves a centre by 0.1 eV, or by 0.3 for an early metal's d and 0.7 for a metal's p."}, "notes": ["Our DFT code projects the states on free atoms' orbitals, made orthogonal by Löwdin's method, and our own script averages over energy, so counts and shares are approximate.", "A shell's centre is the mean energy of the middle 80% of its filled states, over all its element's atoms, and its marks are the means around their 10% and 90% points. Its count includes its share of the bonds, so a formally empty shell has one too.", "The shares of the highest filled and the lowest empty state are means over any states that are degenerate with them. Those within 0.3 eV can differ, since a flatter band nearby can outweigh that state.", "The rest of the states lies in shells that aren't named, such as most elements' outer s, or in no orbital, as between the atoms. Most metals' empty p shells aren't projected on, so their neighbours' counts and shares take in part of that weight.", "The empty d shell of Sr is projected on for the shares, and not for the counts.", "The d shells of Sr and Ce are wide enough to take in part of the neighbours' states, so their weight in the filled states can be too high.", "These states are calculated without spin–orbit coupling, which would split Ce 4f and Hf 5d.", "The remaining notes are on the crystal's structure and ground state.", "r²SCAN leaves the 4f electron of trivalent Ce at the Fermi level, which can make an insulator a metal. A partly filled 4f shell has several states in r²SCAN, and a calculation can end in one that is up to 0.1 eV per atom above the lowest."], "caution": "The crystal's structure or ground state is in some doubt; see the notes after the results.", "values": {"filled_shells": {"Ce 5d": {"electrons_per_atom": 2.3, "centre_eV": null, "lower_mark_eV": null, "upper_mark_eV": -0.9}, "Ce 4f": {"electrons_per_atom": 1.0, "centre_eV": -0.63, "lower_mark_eV": -1.7, "upper_mark_eV": -0.2}, "Hf 5d": {"electrons_per_atom": 2.7, "centre_eV": null, "lower_mark_eV": null, "upper_mark_eV": -1.2}, "P 3p": {"electrons_per_atom": 4.2, "centre_eV": -1.53, "lower_mark_eV": -2.8, "upper_mark_eV": -0.5}}, "shares_within_0.3_eV_of_the_valence_band_top_percent": {"P 3p": 58, "Ce 4f": 31, "Sr 4d": 5, "Ce 5d": 3, "Hf 5d": 1, "the rest": 2}, "shares_within_0.3_eV_of_the_conduction_band_bottom_percent": {"Ce 4f": 91, "Sr 4d": 3, "Ce 5d": 2, "Hf 5d": 2, "P 3p": 1, "the rest": 1}, "shares_of_the_highest_filled_state_percent": {"P 3p": 50, "Ce 4f": 48, "the rest": 1}, "shares_of_the_lowest_empty_state_percent": {"Sr 4d": 40, "Ce 5d": 30, "Hf 5d": 18, "Ce 4f": 5, "P 3p": 3, "the rest": 4}}, "structure": {"cell": {"a": 7.104, "b": 12.306, "c": 7.289, "beta": 109}, "sites": [["Sr", "2a", 0, 0, 0], ["Sr", "4g", 0, 0.3315, 0], ["Ce", "4h", 0, 0.1663, 0.5], ["Hf", "2d", 0, 0.5, 0.5], ["P", "4i", 0.2531, 0, 0.7149], ["P", "8j", 0.2309, 0.3405, 0.7144]], "relaxed_in": "r²SCAN+rVV10", "starting_structure": "a calculated one from the Alexandria database"}, "ground_state": {"method": "r²SCAN+rVV10", "program": "our DFT code", "energy_above_hull_meV_per_atom": 10, "magnetic_order": "none"}, "notes_on_the_results": {"notes": ["Part of Ce 5d lies far down, among the s bands, which pull its lower mark down to −9.0 eV, and can pull its centre too, which comes out at −2.70 eV, so neither is given as a value.", "Part of Hf 5d lies far down, among the s bands, which pull its lower mark down to −7.9 eV, and can pull its centre too, which comes out at −2.43 eV, so neither is given as a value.", "Energies are from the valence-band top, and states are counted down to −12 eV, or −17 for Ce 5d, Hf 5d and P 3p. A shell may have gaps between its marks, so its centre is a mean and needn't be a level. Weight in a distant band can pull a mark far out, and the centre too.", "The remaining notes are on the crystal's structure and ground state.", "At its size, the gap in r²SCAN+rVV10 is typically 20 to 40% too narrow, by our tests, and can be under half the real one.", "Its Ce comes out tetravalent, with no moment, which is doubtful in a compound without N, O, F or Cl: in our tests Ce was trivalent in all 30 such compounds that had a gap and a measured structure, though most of their formulas ask for that. So the real crystal, if it exists, may have moments on Ce, and then a narrower gap or none, whatever the method's usual error."]}, "run_times": {"this_property": ["Our DFT code, r²SCAN+rVV10 single point with density of states, 2 runs (12 atoms, 5×5×5 k-mesh, 800-point k-mesh for the density of states): 32 to 53 s each on 16 vCPUs.", "Of these, the runs added for the analysis of the shells (methods run: r²SCAN+rVV10) used 14 vCPU-minutes.", "Of these, the runs added for the analysis of the band edges (methods run: r²SCAN+rVV10) used 8.5 vCPU-minutes.", "A calculation may also rest on runs that weren't added for it."]}}